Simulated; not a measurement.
{"formula": "La3P2Te", "space_group": "P-3m1", "property": "Bader charges", "method": {"name": "r²SCAN+rVV10, with Bader's analysis of the density", "program": "our DFT code", "known_error": "In our tests on over 100 crystals, our DFT code's and VASP's mean charges of an element differed by 0.01 e in the median, and by about 0.3 e at most, in perchlorates, where our DFT code's match a calculation with all the electrons."}, "notes": ["A Bader charge is not an oxidation state: in a salt it's usually smaller, and in an alloy it also counts how the atoms share the space.", "Our own script averages the atoms' charges, and gives any maximum of the density on a bond between two like atoms of a non-metal or metalloid to those atoms.", "Electrons between the atoms, as in an electride, count as an atom's unless the density has a maximum there.", "The values leave out spin–orbit coupling."], "structure": {"cell": {"a": 4.333, "c": 10.893}, "sites": [["La", "1a", 0, 0, 0], ["La", "2d", "1/3", "2/3", 0.3038], ["P", "2d", "1/3", "2/3", 0.8395], ["Te", "1b", 0, 0, 0.5]], "relaxed_in": "r²SCAN+rVV10", "starting_structure": "a calculated one from the Open Quantum Materials Database"}, "values": {"mean_charges_e": {"La": 1.64, "P": -1.81, "Te": -1.3}, "mean_basin_volumes_Å3": {"La": 23.1, "P": 33.0, "Te": 41.9}}, "ground_state": {"method": "r²SCAN+rVV10", "program": "our DFT code", "energy_above_hull_meV_per_atom": 0, "magnetic_order": "none"}, "run_times": {"this_property": ["Our DFT code, r²SCAN+rVV10 single point with Bader charges (6 atoms, 576 k-points): 19 s on 4 vCPUs (AMD EPYC)."]}}